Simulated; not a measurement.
{"material": "amorphous SiO₂/largely crystalline HfO₂ with an oxide layer of 75% Dy and 25% B", "family": "dipole layers between amorphous silica and largely crystalline hafnia", "design": {"dopant": "Dy", "codopant": "B", "share": 25}, "added_cations_1e14_per_cm2": {"B": 1.81, "Dy": 5.44}, "method": "Learned potentials made this structure. NEP89 quenched the two films, and PET-MAD relaxed them, and then, with every mass set to 25 u, melted the middle of the stack at 5000 K, held it at 3200 K for 4.5 ps, cooled it to 1400 K in 9 ps and then to 100 K, and relaxed it. r²SCAN in our DFT code at 500 eV (PAW, Γ point, dipole correction) then relaxed it for up to 12 steps, towards 0.12 eV/Å. Atoms tagged 0 stayed where the potentials put them, and those tagged 2 moved as one body. The undoped stacks' and crystalline oxides' values were calculated beforehand in our DFT code, with the same PAW files. A threshold shift is the vacuum step of a blank, which is the same stack with a layer of HfO₂, less this stack's. The learned potential is poor for open 4f shells, so it melted Y in place of Dy, and only the DFT relaxation tells the two apart. There Dy is trivalent, with its 4f electrons held in the core, so their levels are left out of the gap.", "check_against_measurements": "This method missed its check: for six elements, differences between mean shifts were 0.32 V off, where 0.25 was allowed and predicting no change gives 0.44. That supports a large change's direction, and not its size. The other quantities are unchecked. No measured shift was compared for B. Measured with Dy alone, in other stacks: about −0.25 V from a 1 nm cap, of which an unknown share reached the interface (Van Elshocht et al., Journal of Vacuum Science and Technology B 27, 209, 2009).", "limits": "There is no silicon channel, gate metal or fixed charge, and the layer was put at the interface by hand. The potentials have no explicit long-range electrostatics. PET-MAD's energies favour large dipoles more than r²SCAN's do, so it probably exaggerates differences between layers. The slab's free faces can set its gap. The melt's height is fixed by an assumed volume for each oxide, which the added thickness mostly repeats.", "note": "This is one small glass. Its step scatters from glass to glass by 0.6 to 1.2 V, depending on the layer, so only the mean of many is a prediction. A state's shares are as our DFT code divides it among the atoms, and another division would give other shares.", "caution": "Some of these results are doubtful; see the notes after them.", "zero_of_the_shifts": "The blank only adds HfO₂ to HfO₂, which should shift nothing, yet its vacuum step lies 0.26 ± 0.05 V from that of the stack with no layer, for an unknown cause. So the zero of these shifts is unsure by about that much, and those from the blank were mostly more negative than the measured ones. This layer's mean shift is negative from the blank and positive from the stack with no layer, so the calculation doesn't show which way it moves a threshold.", "threshold_shift_of_all_cells_V": {"mean": -0.259, "standard_error": 0.069, "cells": 128, "mean_from_the_stack_with_no_layer": 0.006}, "r2SCAN": {"vacuum_step_hafnia_less_silica_eV": -1.492, "slab_gap_eV": 4.238, "highest_filled_state_shares": {"O": 0.94, "Si": 0.02, "Hf": 0.0, "B": 0.02, "Dy": 0.01}, "lowest_empty_state_shares": {"O": 0.39, "Si": 0.0, "Hf": 0.6, "B": 0.0, "Dy": 0.0}, "threshold_shift_V": 0.945, "largest_force_left_eV_per_angstrom": 0.309, "dopants": {"B": {"effective_coordination_number": 2.98, "oxygen_bond_angstrom": 1.384, "share_of_its_oxygens_on_Si": 0.17, "share_of_its_oxygens_on_Hf": 0.67}, "Dy": {"effective_coordination_number": 5.79, "oxygen_bond_angstrom": 2.289, "share_of_its_oxygens_on_Si": 0.29, "share_of_its_oxygens_on_Hf": 0.75}}, "Si_O_Si_bridges": 45, "oxygens_on_one_Si": 7, "O_O_bonds": 0}, "structure_from_the_learned_potentials": {"cell_angstrom": [10.5, 10.5, 29.0], "elements": "O O Si Si O O O O O Si O O O Si Si Si O O Si O Si O O Si O Si O Si O O O O O O O Si Si O Si O Si Si Si O O O Si Si O Si O O O O Si O O Si O O O O O O Si O O O O O Si O Hf O O O O Hf Hf Hf O O O O O Hf O Hf O Hf O O O O Hf Hf O O Hf O O O Hf Hf Hf O O O O Hf O O Hf O O Hf Hf O O O O O O O O Hf O Hf O O O O Hf O O O Hf Hf O Hf O O Hf O B Dy Dy O O O O O Dy O Dy O O Dy O O B O Dy O", "tags": "01011100010100111110101100111011011000000010000101000001101110110101001122121222111121212111222212121112122211222112112212211112111212212221121211111111111111111111", "positions_angstrom": [[4.548, 9.423, 6.223], [9.879, 3.427, 9.317], [1.286, 8.733, 8.832], [0.696, 2.526, 9.73], [6.832, 3.972, 10.699], [3.808, 0.275, 10.273], [8.358, 1.677, 8.394], [8.595, 7.397, 7.687], [8.01, 4.345, 7.499], [4.351, 6.639, 10.231], [7.079, 8.586, 5.734], [0.729, 1.491, 11.006], [4.397, 6.359, 8.61], [4.321, 5.8, 7.114], [6.294, 8.886, 13.308], [3.814, 9.607, 11.43], [9.007, 8.456, 10.198], [8.104, 5.631, 12.2], [9.763, 5.829, 12.595], [0.946, 1.65, 8.376], [9.327, 7.272, 9.132], [2.76, 8.645, 8.145], [6.009, 1.304, 9.634], [5.858, 3.158, 11.782], [8.089, 6.135, 5.508], [7.242, 4.876, 6.154], [7.626, 8.845, 12.349], [4.421, 1.663, 9.712], [3.897, 8.146, 10.67], [6.336, 0.711, 5.252], [5.924, 6.404, 10.705], [3.228, 5.679, 10.957], [6.229, 2.314, 7.291], [6.763, 9.824, 14.569], [5.399, 4.214, 12.99], [0.662, 1.818, 6.765], [0.393, 9.435, 6.158], [3.767, 2.085, 8.225], [6.037, 2.273, 5.693], [2.039, 2.406, 6.189], [8.977, 3.139, 7.962], [6.831, 1.205, 8.292], [1.026, 10.445, 11.484], [0.237, 0.528, 5.859], [6.647, 10.227, 7.67], [4.456, 2.57, 5.552], [3.451, 2.866, 6.808], [9.13, 8.692, 11.81], [1.895, 8.942, 5.716], [2.03, 4.665, 11.418], [9.952, 2.892, 6.68], [6.951, 3.549, 5.182], [3.434, 4.455, 7.09], [9.718, 8.455, 5.564], [8.378, 7.651, 6.1], [4.488, 2.788, 10.902], [1.824, 3.612, 10.187], [3.227, 8.516, 6.571], [10.107, 9.952, 12.101], [0.5, 5.278, 11.667], [5.056, 9.584, 12.479], [3.613, 6.975, 6.243], [2.376, 4.013, 12.897], [6.59, 2.0, 12.588], [6.135, 9.835, 6.173], [8.517, 5.975, 9.753], [0.512, 7.299, 9.009], [9.73, 5.05, 13.99], [0.296, 9.447, 7.771], [5.799, 5.492, 6.548], [7.304, 5.518, 10.744], [1.257, 9.574, 10.146], [1.426, 0.2, 22.288], [5.261, 8.954, 21.809], [8.814, 5.332, 18.471], [0.058, 0.204, 23.761], [9.198, 7.341, 19.929], [9.263, 1.95, 23.389], [1.426, 7.2, 22.287], [9.263, 8.948, 23.391], [7.262, 3.729, 15.629], [6.234, 5.781, 18.029], [3.89, 7.231, 20.059], [3.708, 5.77, 17.911], [5.306, 7.203, 23.767], [3.863, 3.954, 14.466], [8.118, 0.2, 23.817], [4.999, 5.456, 19.668], [2.538, 1.95, 22.005], [7.762, 7.193, 18.492], [6.336, 3.785, 20.077], [1.28, 1.722, 18.075], [0.059, 7.203, 23.762], [8.118, 3.701, 23.816], [4.011, 8.949, 23.392], [6.675, 7.2, 22.294], [9.242, 1.758, 14.53], [0.011, 5.456, 21.804], [2.48, 7.233, 18.595], [7.786, 1.95, 22.005], [1.18, 7.249, 20.196], [9.215, 0.136, 19.946], [8.294, 9.239, 15.932], [1.426, 3.7, 22.288], [5.088, 8.949, 19.657], [8.118, 7.199, 23.818], [5.307, 0.202, 23.766], [7.787, 5.451, 22.004], [8.895, 2.213, 18.58], [4.974, 2.093, 19.644], [7.789, 8.95, 22.005], [5.307, 3.702, 23.768], [4.01, 5.45, 23.394], [2.204, 3.783, 15.632], [0.779, 3.72, 19.996], [4.011, 1.949, 23.394], [2.516, 0.094, 18.076], [6.454, 7.2, 20.148], [0.012, 8.955, 21.805], [5.26, 5.455, 21.81], [1.106, 5.744, 18.126], [0.058, 3.702, 23.76], [2.866, 3.701, 23.816], [6.324, 1.869, 18.242], [9.818, 9.924, 14.93], [7.705, 0.398, 18.596], [3.932, 0.224, 19.497], [6.676, 0.199, 22.294], [6.386, 0.158, 20.188], [7.74, 0.485, 16.585], [4.628, 2.241, 15.291], [2.866, 0.2, 23.816], [10.367, 5.602, 19.677], [0.011, 1.955, 21.803], [2.54, 8.951, 22.001], [1.24, 0.138, 20.145], [9.262, 5.45, 23.39], [6.674, 3.701, 22.294], [5.26, 1.956, 21.81], [0.013, 1.802, 19.66], [6.455, 8.901, 18.177], [2.865, 7.2, 23.815], [10.362, 9.004, 19.651], [2.538, 5.451, 22.003], [10.17, 0.705, 14.5], [7.445, 3.745, 17.819], [0.557, 3.201, 14.266], [5.946, 7.448, 13.957], [3.785, 3.761, 19.705], [4.816, 5.42, 15.295], [2.424, 10.005, 12.238], [3.897, 2.252, 17.613], [5.205, 7.182, 16.509], [7.515, 7.287, 16.259], [6.973, 5.435, 14.312], [3.429, 0.387, 16.311], [8.982, 8.971, 17.929], [2.331, 3.842, 17.937], [3.859, 8.573, 17.84], [9.867, 7.44, 12.559], [4.003, 1.608, 16.379], [1.301, 8.946, 18.145], [7.021, 1.694, 14.704], [0.911, 1.085, 14.109]]}, "structure_after_r2SCAN": {"cell_angstrom": [10.5, 10.5, 29.0], "elements": "O O Si Si O O O O O Si O O O Si Si Si O O Si O Si O O Si O Si O Si O O O O O O O Si Si O Si O Si Si Si O O O Si Si O Si O O O O Si O O Si O O O O O O Si O O O O O Si O Hf O O O O Hf Hf Hf O O O O O Hf O Hf O Hf O O O O Hf Hf O O Hf O O O Hf Hf Hf O O O O Hf O O Hf O O Hf Hf O O O O O O O O Hf O Hf O O O O Hf O O O Hf Hf O Hf O O Hf O B Dy Dy O O O O O Dy O Dy O O Dy O O B O Dy O", "tags": "01011100010100111110101100111011011000000010000101000001101110110101001122121222111121212111222212121112122211222112112212211112111212212221121211111111111111111111", "positions_angstrom": [[4.548, 9.423, 6.223], [9.872, 3.44, 9.308], [1.286, 8.733, 8.832], [0.71, 2.559, 9.68], [6.836, 4.008, 10.488], [3.693, 0.32, 10.156], [8.358, 1.677, 8.394], [8.595, 7.397, 7.687], [8.01, 4.345, 7.499], [4.415, 6.691, 10.194], [7.079, 8.586, 5.734], [0.767, 1.577, 10.958], [4.397, 6.359, 8.61], [4.321, 5.8, 7.114], [6.186, 9.112, 13.131], [3.765, 9.66, 11.293], [8.879, 8.422, 10.12], [8.15, 5.59, 12.115], [9.838, 5.836, 12.428], [0.946, 1.65, 8.376], [9.346, 7.261, 9.097], [2.76, 8.645, 8.145], [5.99, 1.282, 9.627], [5.893, 3.215, 11.597], [8.089, 6.135, 5.508], [7.242, 4.876, 6.154], [7.581, 8.746, 12.356], [4.406, 1.668, 9.672], [3.967, 8.189, 10.6], [6.336, 0.711, 5.252], [5.99, 6.452, 10.676], [3.277, 5.747, 10.893], [6.229, 2.314, 7.291], [6.665, 10.101, 14.335], [5.455, 4.315, 12.771], [0.662, 1.818, 6.765], [0.393, 9.435, 6.158], [3.767, 2.085, 8.225], [6.037, 2.273, 5.693], [2.039, 2.406, 6.189], [8.977, 3.139, 7.962], [6.831, 1.205, 8.292], [0.981, 10.54, 11.604], [0.237, 0.528, 5.859], [6.647, 10.227, 7.67], [4.456, 2.57, 5.552], [3.451, 2.866, 6.808], [9.063, 8.684, 11.707], [1.895, 8.942, 5.716], [2.049, 4.735, 11.191], [9.952, 2.892, 6.68], [6.951, 3.549, 5.182], [3.434, 4.455, 7.09], [9.718, 8.455, 5.564], [8.378, 7.651, 6.1], [4.482, 2.826, 10.823], [1.865, 3.678, 9.981], [3.227, 8.516, 6.571], [9.935, 9.999, 11.896], [0.538, 5.376, 11.411], [5.093, 9.841, 12.208], [3.613, 6.975, 6.243], [2.392, 4.026, 12.634], [6.678, 2.076, 12.363], [6.135, 9.835, 6.173], [8.59, 5.932, 9.692], [0.512, 7.299, 9.009], [9.993, 5.011, 13.775], [0.296, 9.447, 7.771], [5.799, 5.492, 6.548], [7.351, 5.526, 10.644], [1.212, 9.592, 10.171], [1.22, 0.583, 21.818], [5.055, 9.337, 21.339], [8.655, 5.688, 18.054], [-0.148, 0.587, 23.291], [9.022, 7.676, 19.549], [9.058, 2.332, 22.918], [1.22, 7.583, 21.817], [9.058, 9.331, 22.921], [7.251, 4.039, 15.277], [6.056, 6.129, 17.613], [3.699, 7.608, 19.582], [3.529, 6.142, 17.441], [5.1, 7.586, 23.297], [3.871, 4.138, 14.154], [7.912, 0.582, 23.346], [4.789, 5.823, 19.211], [2.332, 2.333, 21.534], [7.601, 7.513, 18.103], [6.141, 4.146, 19.608], [1.056, 2.098, 17.596], [-0.147, 7.586, 23.291], [7.912, 4.083, 23.345], [3.805, 9.331, 22.922], [6.469, 7.583, 21.823], [9.334, 1.822, 14.192], [-0.195, 5.839, 21.334], [2.298, 7.614, 18.11], [7.58, 2.333, 21.535], [1.01, 7.626, 19.718], [9.056, 0.499, 19.469], [8.202, 9.44, 15.589], [1.22, 4.083, 21.817], [4.917, 9.312, 19.167], [7.912, 7.582, 23.348], [5.101, 0.585, 23.296], [7.581, 5.834, 21.534], [8.681, 2.629, 18.216], [4.792, 2.438, 19.168], [7.583, 9.332, 21.535], [5.101, 4.085, 23.297], [3.804, 5.832, 22.923], [2.193, 3.854, 15.282], [0.634, 4.093, 19.534], [3.805, 2.332, 22.924], [2.317, 0.473, 17.662], [6.26, 7.589, 19.696], [-0.194, 9.337, 21.334], [5.054, 5.838, 21.34], [0.934, 6.11, 17.653], [-0.148, 4.084, 23.289], [2.66, 4.084, 23.345], [6.142, 2.228, 17.737], [9.752, 9.959, 14.543], [7.551, 0.826, 18.168], [3.744, 0.569, 19.078], [6.47, 0.582, 21.824], [6.198, 0.524, 19.704], [7.816, 0.77, 16.217], [4.648, 2.463, 15.009], [2.66, 0.582, 23.346], [10.215, 5.97, 19.218], [-0.195, 2.338, 21.332], [2.334, 9.333, 21.531], [1.062, 0.523, 19.67], [9.056, 5.833, 22.919], [6.469, 4.083, 21.823], [5.054, 2.338, 21.339], [-0.162, 2.183, 19.203], [6.28, 9.2, 17.656], [2.659, 7.583, 23.344], [10.18, 9.346, 19.196], [2.332, 5.833, 21.533], [10.096, 0.674, 13.98], [7.251, 4.143, 17.448], [0.648, 3.162, 13.881], [5.624, 7.767, 13.819], [3.605, 4.124, 19.236], [4.75, 5.627, 14.992], [2.44, 9.935, 12.194], [3.691, 2.492, 17.253], [5.035, 7.553, 16.091], [7.42, 7.502, 15.823], [6.839, 5.763, 14.077], [3.124, 0.756, 15.822], [8.846, 9.189, 17.54], [2.157, 4.196, 17.508], [3.677, 8.972, 17.385], [9.853, 7.453, 12.447], [3.84, 1.887, 15.991], [1.112, 9.325, 17.689], [7.064, 1.984, 14.461], [0.79, 0.913, 13.321]]}, "notes_on_the_results": {"known_limit": "Where our DFT code holds a lanthanide's 4f shell in the core, it uses pslibrary's PAW files with an added f projector. That projector was set by agreement with VASP, so a repeat in VASP isn't wholly independent. "}, "run_times": ["melt and quench of 2 cells with the learned potential PET-MAD, 64 runs (164 atoms): 3,274 to 5,510 s each on 4 vCPUs (AMD EPYC).", "r²SCAN relaxation in our DFT code, 128 runs (164 atoms): 138 to 979 s each on 16 vCPUs (AMD EPYC, Intel Xeon).", "HSE06 single point in our DFT code, 4 runs (164 atoms): 504 to 807 s each on 16 vCPUs (AMD EPYC)."]}